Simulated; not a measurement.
{"formula": "BaSrIrCu", "space_group": "R3m", "property": "one free layer's structure and bands, and the energy to peel it off the crystal", "method": {"name": "r²SCAN+rVV10", "program": "dft", "known_error": "Layers with moments or a Hubbard U are all but untested against measurement, and in our tests of r²SCAN+rVV10 on others its exfoliation energies lay within the wide scatter of measurements for three crystals and 35% under the one measurement for a fourth, and of gapless layers only graphene has been compared, whose work function it put 0.3 eV too low."}, "notes": ["Those differ slightly, which adds to the error of any difference between the runs, and can by itself fail a check.", "The layer is polar, so its work functions are for its lower face and then its upper one, by the heights in its structure.", "The layer's values leave out spin–orbit coupling.", "r²SCAN can give a metal moments that the real one lacks, so the layer's may be false, and so may the bands that it has with them.", "The layer was relaxed with about 14 Å of vacuum between its images, keeping its symmetry, and wasn't tested for distortions or unstable vibrations. Its cell is converged to about 0.3% by its stress, with any steps made between relaxations in fixed cells.", "The space group and the ground state are the bulk crystal's, as are the sizes of the errors in the later notes, though their warnings about the method hold for the layer too."], "caution": "Some of these results are doubtful; see the notes after them.", "values": {"exfoliation_energy_meV_per_Å2": 41.4, "exfoliation_energy_meV_per_atom": 166, "layer_band_gap_eV": 0.0, "layer_states_at_fermi_level_per_eV_per_atom": 0.72, "layer_work_function_eV": [2.87, 2.88], "layer_step_in_vacuum_level_eV": 0.01, "layer_magnetic_order": "ferromagnetic", "layer_net_moment_μB_per_formula_unit": 0.67, "layer_thickness_between_outermost_nuclei_Å": 3.89, "layer_strain_when_freed_percent": 0.7, "layer_spacing_in_the_crystal_Å": 8.06, "shortest_contact_between_layers_Å": 4.78}, "structure": {"free_layer": {"layer_group_in_its_standard_setting": "p3m1", "cell": {"a": 4.329, "b": 4.329, "gamma": 120.0}, "columns": ["element", "x", "y", "height_Å"], "atoms": [["Ba", 0.0, 0.0, -1.943], ["Sr", 0.0, 0.0, 1.943], ["Ir", 0.6667, 0.3333, 0.058], ["Cu", 0.3333, 0.6667, 0.111]], "relaxed_in": "r²SCAN+rVV10"}, "bulk_crystal": {"cell": {"a": 4.301, "c": 24.176}, "sites": [["Ba", "3a", 0, 0, 0], ["Sr", "3a", 0, 0, 0.1642], ["Ir", "3a", 0, 0, 0.7509], ["Cu", "3a", 0, 0, 0.4196]], "relaxed_in": "r²SCAN+rVV10", "starting_structure": "a calculated one from the Alexandria database"}}, "ground_state": {"method": "r²SCAN+rVV10", "program": "dft", "energy_above_hull_meV_per_atom": 27, "magnetic_order": "none"}, "notes_on_the_results": {"notes": ["Unlike the crystal, the free layer has moments, from a start with parallel spins, which alone was tried.", "The shortest contact between the crystal's layers is Ba–Sr, which may be partly a chemical bond, unlike those in the van der Waals crystals of our tests."]}, "run_times": {"this_property": ["r²SCAN+rVV10 single point, 3 runs (4 atoms, 1,521 k-points): 55 to 94 s each on 4 vCPUs (AMD EPYC), summing to 3.6 min.", "r²SCAN+rVV10 single point (4 atoms, 1,521 k-points): 45 s on 16 vCPUs (AMD EPYC).", "r²SCAN+rVV10 single point, 4 runs (4 atoms, 169 k-points, cell with vacuum): from 35 s to 74 s (spin-polarised) on 4 vCPUs (AMD EPYC), summing to 3.8 min.", "r²SCAN+rVV10 relaxation in a fixed cell, 5 runs (4 atoms, 169 k-points, spin-polarised, cell with vacuum, 4 steps): 62 s to 2.2 min each on 16 vCPUs (AMD EPYC), summing to 7.8 min.", "r²SCAN+rVV10 single point with band energies (4 atoms, 169 k-points, bands at 111 k-points, spin-polarised, cell with vacuum): 39 s on 16 vCPUs (AMD EPYC).", "r²SCAN+rVV10 single point with band energies (4 atoms, 169 k-points, bands at 31 k-points, spin-polarised, cell with vacuum): 85 s on 4 vCPUs (AMD EPYC).", "Together these used 3.1 vCPU-hours."]}}